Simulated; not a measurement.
{"formula": "Fe2MnSi", "space_group": "Fm-3m", "property": "cell", "units": {"volume": "Å³ per atom", "a": "Å"}, "notes": ["A calculated cell leaves out zero-point and thermal expansion, unless its method names them.", "The starting structure is a calculated one from the Materials Project, with 4 atoms in the primitive cell.", "Each ground state has the lowest of a few collinear magnetic orders, which needn't be the real crystal's.", "A method without structure_from relaxed the crystal itself. Its time sums all of its runs on this crystal, with any search of magnetic orders. A method with structure_from starts from that ground state, whose runs its time leaves out, and so does one with relaxed_again_from, which then relaxes the crystal by its own method. Runs on elements and free atoms, which many crystals share, are mostly left out too. Machines differ, so like runs' times can differ severalfold. K-points are counted before symmetry."], "calculated": {"learned potentials": [{"method": "MACE-MPA-0 (a learned potential that was trained on PBE), at its own relaxed structure and not DFT's", "program": "UPET 0.3.1; MACE 0.3.16; ASE 3.30", "calculation": "a look by learned potentials", "values": {"volume": 10.85}, "vCPU_hours": 0.59, "longest_run": "The learned potentials MACE-MPA-0, PET-MAD, PET-OMat and PET-OMATPES, relaxation in each (18 atoms): 32 s on 4 vCPUs (Intel Xeon)", "time_is_shared_with": ["PET-OMATPES", "PET-OMat"]}, {"method": "PET-OMat (a learned potential that was trained on PBE), at its own relaxed structure and not DFT's", "program": "UPET 0.3.1; MACE 0.3.16; ASE 3.30", "calculation": "a look by learned potentials", "values": {"volume": 10.85}, "vCPU_hours": 0.59, "longest_run": "The learned potentials MACE-MPA-0, PET-MAD, PET-OMat and PET-OMATPES, relaxation in each (18 atoms): 32 s on 4 vCPUs (Intel Xeon)", "time_is_shared_with": ["PET-OMATPES", "MACE-MPA-0"]}, {"method": "PET-OMATPES (a learned potential that was trained on r²SCAN), at its own relaxed structure and not DFT's", "program": "UPET 0.3.1; MACE 0.3.16; ASE 3.30", "calculation": "a look by learned potentials", "values": {"volume": 10.66}, "vCPU_hours": 0.59, "longest_run": "The learned potentials MACE-MPA-0, PET-MAD, PET-OMat and PET-OMATPES, relaxation in each (18 atoms): 32 s on 4 vCPUs (Intel Xeon)", "time_is_shared_with": ["PET-OMat", "MACE-MPA-0"]}], "the local density approximation": [{"method": "LDA", "program": "our DFT code", "values": {"volume": 10.22, "a": 5.469}, "magnetic_order": "antiferromagnetic", "vCPU_hours": 0.38, "longest_run": "Our DFT code, LDA relaxation (4 atoms, 18×18×18 k-mesh, spin-polarised, 5 steps): 18 s on 4 vCPUs (Intel Xeon)"}], "GGAs": [{"method": "AM05", "program": "VASP 6.6.1", "values": {"volume": 10.48, "a": 5.515}, "magnetic_order": "antiferromagnetic"}, {"method": "BLYP", "program": "our DFT code", "values": {"volume": 11.37, "a": 5.667}, "magnetic_order": "antiferromagnetic", "vCPU_hours": 0.48, "longest_run": "Our DFT code, BLYP single point (8 atoms, 512 k-points, spin-polarised, light settings): 25 s on 4 vCPUs (Intel Xeon)"}, {"method": "PBE", "program": "VASP 6.6.1", "values": {"volume": 10.91, "a": 5.589}, "magnetic_order": "antiferromagnetic"}, {"method": "PBE", "program": "our DFT code", "values": {"volume": 10.92, "a": 5.59}, "magnetic_order": "antiferromagnetic", "vCPU_hours": 0.75, "longest_run": "Our DFT code, PBE single point with band energies (8 atoms, 2,916 k-points, bands at 266 k-points, spin-polarised): 55 s on 16 vCPUs (Intel Xeon)"}, {"method": "PBEsol", "program": "our DFT code", "values": {"volume": 10.53, "a": 5.523}, "magnetic_order": "antiferromagnetic", "vCPU_hours": 0.42, "longest_run": "Our DFT code, PBEsol relaxation (8 atoms, 392 k-points, spin-polarised, 10 steps): 21 s on 4 vCPUs (Intel Xeon)"}, {"method": "PBEsol", "program": "VASP 6.6.1", "values": {"volume": 10.54, "a": 5.525}, "magnetic_order": "antiferromagnetic"}, {"method": "revPBE", "program": "our DFT code", "values": {"volume": 11.1, "a": 5.621}, "magnetic_order": "antiferromagnetic", "vCPU_hours": 0.51, "longest_run": "Our DFT code, revPBE single point (8 atoms, 2,916 k-points, spin-polarised): 27 s on 16 vCPUs (Intel Xeon)"}, {"method": "RPBE", "program": "our DFT code", "values": {"volume": 11.17, "a": 5.633}, "magnetic_order": "antiferromagnetic", "vCPU_hours": 0.4, "longest_run": "Our DFT code, RPBE single point (8 atoms, 512 k-points, spin-polarised, light settings): 24 s on 4 vCPUs (Intel Xeon)"}], "GGAs with dispersion forces": [{"method": "BEEF-vdW", "program": "VASP 6.6.1", "values": {"volume": 11.01, "a": 5.605}, "magnetic_order": "antiferromagnetic"}, {"method": "optB86b-vdW", "program": "VASP 6.6.1", "values": {"volume": 10.72, "a": 5.557}, "magnetic_order": "antiferromagnetic"}, {"method": "optB88-vdW", "program": "VASP 6.6.1", "values": {"volume": 10.91, "a": 5.588}, "magnetic_order": "antiferromagnetic"}, {"method": "PBE+D3", "program": "our DFT code", "values": {"volume": 10.63, "a": 5.54}, "magnetic_order": "antiferromagnetic", "vCPU_hours": 0.49, "longest_run": "Our DFT code, PBE+D3 single point (8 atoms, 512 k-points, spin-polarised, light settings): 20 s on 4 vCPUs (Intel Xeon)"}, {"method": "rev-vdW-DF2", "program": "VASP 6.6.1", "values": {"volume": 10.75, "a": 5.561}, "magnetic_order": "antiferromagnetic"}, {"method": "revPBE+D3", "program": "our DFT code", "values": {"volume": 10.52, "a": 5.522}, "magnetic_order": "antiferromagnetic", "vCPU_hours": 0.7, "longest_run": "Our DFT code, revPBE+D3 relaxation (8 atoms, 490 k-points, spin-polarised, 9 steps): 54 s on 4 vCPUs (Intel Xeon)"}, {"method": "rVV10", "program": "VASP 6.6.1", "values": {"volume": 11.03, "a": 5.609}, "magnetic_order": "antiferromagnetic"}, {"method": "vdW-DF-cx", "program": "VASP 6.6.1", "values": {"volume": 10.6, "a": 5.536}, "magnetic_order": "antiferromagnetic"}, {"method": "vdW-DF2", "program": "VASP 6.6.1", "values": {"volume": 11.55, "a": 5.696}, "magnetic_order": "antiferromagnetic"}, {"method": "vdW-DF3-opt2", "program": "VASP 6.6.1", "values": {"volume": 10.7, "a": 5.553}, "magnetic_order": "antiferromagnetic"}], "meta-GGAs": [{"method": "LAK", "program": "VASP 6.6.1", "values": {"volume": 13.08}, "magnetic_order": "ferromagnetic", "notes_on_the_results": {"notes": ["Its relaxed structure has space group I4/mmm."]}}, {"method": "MS2", "program": "VASP 6.6.1", "notes": ["In our tests on magnetic metals, MS2's runs in VASP on one structure settled in states up to 0.17 eV per atom apart."], "values": {"volume": 10.69}, "magnetic_order": "antiferromagnetic, undecided", "notes_on_the_results": {"notes": ["Its relaxed structure has space group I4/mmm, to within 0.1 Å."]}}, {"method": "OFR2", "program": "VASP 6.6.1", "values": {"volume": 10.61, "a": 5.538}, "magnetic_order": "antiferromagnetic"}, {"method": "revTPSS", "program": "VASP 6.6.1", "values": {"volume": 10.55, "a": 5.527}, "magnetic_order": "antiferromagnetic"}, {"method": "r²SCAN", "program": "our DFT code", "values": {"volume": 10.8, "a": 5.57}, "magnetic_order": "antiferromagnetic", "vCPU_hours": 0.89, "H100_GPU_hours": 0.0077, "longest_run": "Our DFT code, r²SCAN single point (8 atoms, 972 k-points, spin-polarised): 5.0 min on 4 vCPUs (AMD EPYC 7R43)"}, {"method": "r²SCAN", "program": "VASP 6.6.1", "values": {"volume": 10.77, "a": 5.565}, "magnetic_order": "antiferromagnetic"}, {"method": "r²SCAN", "program": "ABINIT 10.8.3", "values": {"volume": 10.79, "a": 5.568}, "magnetic_order": "antiferromagnetic"}, {"method": "r²SCAN+D3", "program": "our DFT code", "values": {"volume": 10.66, "a": 5.545}, "magnetic_order": "antiferromagnetic", "vCPU_hours": 0.85, "longest_run": "Our DFT code, r²SCAN+D3 single point (8 atoms, 512 k-points, spin-polarised, light settings): 2.2 min on 4 vCPUs (Intel Xeon)"}, {"method": "r²SCAN+D4", "program": "our DFT code", "values": {"volume": 10.71, "a": 5.554}, "magnetic_order": "antiferromagnetic", "vCPU_hours": 0.97, "longest_run": "Our DFT code, r²SCAN+D4 single point (8 atoms, 512 k-points, spin-polarised, light settings): 2.2 min on 4 vCPUs (Intel Xeon)"}, {"method": "r²SCAN+rVV10", "program": "our DFT code", "values": {"volume": 10.71, "a": 5.555}, "magnetic_order": "antiferromagnetic", "vCPU_hours": 0.85, "longest_run": "Our DFT code, r²SCAN+rVV10 single point (8 atoms, 512 k-points, spin-polarised, light settings): 1.8 min on 4 vCPUs (Intel Xeon)"}], "hybrid functionals": [{"method": "B3LYP", "program": "our DFT code", "values": {"volume": 13.08}, "magnetic_order": "ferrimagnetic", "vCPU_hours": 13, "H100_GPU_hours": 0.0077, "longest_run": "Our DFT code, B3LYP relaxation (8 atoms, 256 k-points, spin-polarised, 10 steps): 24 min on 16 vCPUs (AMD EPYC)"}, {"method": "HSE06", "program": "our DFT code", "values": {"volume": 12.98}, "magnetic_order": "antiferromagnetic", "vCPU_hours": 8.7, "H100_GPU_hours": 0.0077, "longest_run": "Our DFT code, HSE06 relaxation (8 atoms, 256 k-points, spin-polarised, 8 steps): 13 min on 16 vCPUs (Intel Xeon)"}, {"method": "HSE06+D3", "program": "our DFT code", "values": {"volume": 12.23, "a": 5.806}, "magnetic_order": "antiferromagnetic", "vCPU_hours": 8.5, "longest_run": "Our DFT code, HSE06+D3 relaxation (8 atoms, 256 k-points, spin-polarised, 7 steps): 9.3 min on 16 vCPUs (AMD EPYC)"}, {"method": "HSEsol", "program": "our DFT code", "values": {"volume": 12.22}, "magnetic_order": "antiferromagnetic", "vCPU_hours": 8.3, "H100_GPU_hours": 0.0077, "longest_run": "Our DFT code, HSEsol relaxation (8 atoms, 256 k-points, spin-polarised, 9 steps): 12 min on 16 vCPUs (AMD EPYC)"}, {"method": "PBE0", "program": "our DFT code", "values": {"volume": 12.86}, "magnetic_order": "ferrimagnetic", "vCPU_hours": 14, "H100_GPU_hours": 0.0077, "longest_run": "Our DFT code, PBE0 relaxation (8 atoms, 256 k-points, spin-polarised, 9 steps): 16 min on 16 vCPUs (AMD EPYC)"}, {"method": "r²SCAN0", "program": "our DFT code", "values": {"volume": 13.27}, "magnetic_order": "antiferromagnetic", "vCPU_hours": 15, "H100_GPU_hours": 0.0077, "longest_run": "Our DFT code, r²SCAN0 relaxation (8 atoms, 256 k-points, spin-polarised, 9 steps): 14 min on 16 vCPUs (AMD EPYC)"}, {"method": "r²SCANh", "program": "our DFT code", "values": {"volume": 11.91, "a": 5.754}, "magnetic_order": "antiferromagnetic", "vCPU_hours": 12, "H100_GPU_hours": 0.0077, "longest_run": "Our DFT code, r²SCANh relaxation (8 atoms, 256 k-points, spin-polarised, 8 steps): 21 min on 16 vCPUs (Intel Xeon)"}]}, "without_a_value": [{"methods": ["PBE+U in our DFT code"], "why": "Our set-up doesn't run it: PBE+U's Hubbard U and elements' energies were fitted to oxides, and don't hold in an alloy."}, {"methods": ["SCAN in VASP"], "why": "Our set-up doesn't run it."}, {"methods": ["r²SCAN-L in VASP"], "why": "Our set-up doesn't run it."}], "notes_on_the_results": {"notes_on_several_methods": [{"methods": ["B3LYP", "HSE06", "HSEsol", "PBE0", "r²SCAN0"], "note": "Its relaxed structure has space group R-3m."}]}}